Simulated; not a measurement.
{"material": "amorphous SiO₂/largely crystalline HfO₂ with an oxide layer of 75% Nb and 25% Ta", "family": "dipole layers between amorphous silica and largely crystalline hafnia", "design": {"dopant": "Ta", "codopant": "Nb", "share": 75}, "added_cations_1e14_per_cm2": {"Nb": 5.44, "Ta": 1.81}, "method": "Learned potentials made this structure. NEP89 quenched the two films, and PET-MAD relaxed them, and then, with every mass set to 25 u, melted the middle of the stack at 5000 K, held it at 3200 K for 4.5 ps, cooled it to 1400 K in 9 ps and then to 100 K, and relaxed it. r²SCAN at 500 eV (PAW, Γ point, dipole correction) then relaxed it for up to 12 steps, towards 0.12 eV/Å. Atoms tagged 0 stayed where the potentials put them, and those tagged 2 moved as one body. The undoped stacks' and crystalline oxides' values were calculated beforehand in the DFT code, with the same PAW files. A threshold shift is the vacuum step of a blank, which is the same stack with a layer of HfO₂, less this stack's.", "check_against_measurements": "This method missed its check: for six elements, differences between mean shifts were 0.32 V off, where 0.25 was allowed and predicting no change gives 0.44. That supports a large change's direction, and not its size. The other quantities are unchecked. No measured shift was compared for Nb.", "limits": "There is no silicon channel, gate metal or fixed charge, and the layer was put at the interface by hand. The potentials have no explicit long-range electrostatics. PET-MAD's energies favour large dipoles more than r²SCAN's do, so it probably exaggerates differences between layers. The slab's free faces can set its gap. The melt's height is fixed by an assumed volume for each oxide, which the added thickness mostly repeats.", "note": "This is one small glass. Its step scatters from glass to glass by 0.6 to 1.2 V, depending on the layer, so only the mean of many is a prediction. A state's shares are as the DFT code divides it among the atoms, and another division would give other shares.", "zero_of_the_shifts": "The blank only adds HfO₂ to HfO₂, which should shift nothing, yet its vacuum step lies 0.26 ± 0.05 V from that of the stack with no layer, for an unknown cause. So the zero of these shifts is unsure by about that much, and those from the blank were mostly more negative than the measured ones.", "threshold_shift_of_all_cells_V": {"mean": -0.292, "standard_error": 0.065, "cells": 128, "mean_from_the_stack_with_no_layer": -0.027}, "r2SCAN": {"vacuum_step_hafnia_less_silica_eV": -1.339, "slab_gap_eV": 3.492, "highest_filled_state_shares": {"O": 0.95, "Si": 0.0, "Hf": 0.04, "Nb": 0.01, "Ta": 0.0}, "lowest_empty_state_shares": {"O": 0.33, "Si": 0.01, "Hf": 0.04, "Nb": 0.61, "Ta": 0.02}, "threshold_shift_V": -0.452, "largest_force_left_eV_per_angstrom": 0.06, "dopants": {"Nb": {"effective_coordination_number": 4.39, "oxygen_bond_angstrom": 1.899, "share_of_its_oxygens_on_Si": 0.12, "share_of_its_oxygens_on_Hf": 0.72}, "Ta": {"effective_coordination_number": 5.25, "oxygen_bond_angstrom": 1.954, "share_of_its_oxygens_on_Si": 0.18, "share_of_its_oxygens_on_Hf": 0.73}}, "Si_O_Si_bridges": 45, "oxygens_on_one_Si": 6, "O_O_bonds": 0}, "structure_from_the_learned_potentials": {"cell_angstrom": [10.5, 10.5, 30.0], "elements": "O O Si O Si O Si O O O O Si O Si O O Si O O O O O O Si O O O O Si O O O Si Si Si O O Si O O Si O Si O O Si Si O O Si O Si Si O Si Si O O O O O O O O O O O Si O O Si Si Hf O O Hf O Hf Hf O O O O O O Hf O Hf O O O O O Hf Hf O Hf Hf O O Hf Hf O O Hf Hf Hf O O Hf O Hf O O O O O O Hf Hf O O O Hf O Hf O O O O O O O O O O O O Hf O O O Hf Hf Nb O O O O O Ta O O Nb O Nb Ta Nb O O O Nb O O O O O Nb O O O O", "tags": "1110001100010010101011111100111101111010010011000101000010111001101101012222221122122222112122221221112112112121112222121212112111211111211211211111111111111111111111111111", "positions_angstrom": [[7.281, 2.66, 10.631], [3.398, 5.656, 9.994], [0.47, 6.248, 10.96], [10.055, 2.446, 9.122], [4.059, 4.326, 6.172], [10.076, 6.903, 7.963], [3.234, 6.38, 11.44], [8.598, 8.939, 12.521], [9.13, 8.247, 6.085], [6.52, 6.773, 7.926], [8.006, 0.011, 6.017], [4.449, 8.912, 10.624], [5.602, 4.932, 6.106], [1.937, 6.441, 5.864], [1.072, 7.376, 9.927], [5.473, 0.71, 6.754], [6.074, 5.774, 12.194], [7.048, 4.171, 8.158], [6.942, 7.114, 12.104], [9.766, 10.467, 7.87], [9.384, 0.486, 10.426], [5.502, 7.93, 9.936], [3.65, 9.667, 9.445], [2.944, 0.621, 9.496], [4.896, 3.49, 9.557], [9.639, 6.747, 11.701], [3.003, 5.303, 5.326], [2.064, 6.485, 7.489], [1.933, 0.9, 13.58], [7.924, 3.245, 13.279], [2.113, 3.413, 9.51], [4.463, 5.851, 12.328], [3.913, 1.186, 6.598], [8.328, 7.697, 11.541], [6.483, 3.818, 9.726], [5.201, 10.023, 11.559], [1.733, 6.016, 11.979], [9.46, 9.825, 6.38], [6.526, 5.046, 10.802], [7.665, 1.368, 8.211], [1.809, 9.397, 6.121], [8.105, 7.943, 9.939], [6.841, 5.403, 7.103], [6.835, 9.361, 8.13], [0.784, 0.342, 12.536], [0.564, 3.362, 10.004], [6.793, 7.977, 8.985], [0.389, 10.054, 5.596], [3.007, 0.001, 5.889], [4.506, 0.953, 11.966], [3.948, 2.685, 5.88], [3.486, 4.241, 9.216], [1.074, 7.456, 8.324], [0.328, 6.162, 5.559], [9.141, 1.09, 8.886], [9.542, 6.713, 6.437], [3.867, 2.232, 16.272], [3.537, 4.511, 7.652], [3.699, 1.458, 10.664], [5.54, 2.088, 12.466], [0.068, 4.882, 10.184], [3.166, 1.264, 8.044], [1.465, 8.93, 7.684], [10.064, 1.617, 18.797], [3.401, 7.992, 11.428], [2.218, 7.992, 5.359], [0.483, 2.515, 11.382], [7.165, 2.235, 12.246], [8.254, 5.712, 6.324], [1.408, 0.464, 9.948], [6.946, 0.243, 7.26], [0.332, 0.908, 11.091], [9.783, 8.721, 24.237], [2.779, 2.223, 22.668], [8.028, 4.627, 24.664], [8.031, 0.813, 23.148], [9.777, 2.226, 22.665], [4.53, 0.813, 23.152], [6.366, 1.948, 20.494], [4.196, 8.964, 20.688], [2.779, 7.471, 22.652], [1.031, 9.865, 24.669], [6.192, 10.098, 19.718], [8.034, 9.87, 24.67], [9.781, 4.944, 22.849], [6.281, 8.722, 24.241], [6.279, 10.198, 22.859], [1.032, 6.059, 23.132], [2.389, 6.605, 18.542], [7.72, 3.483, 20.509], [4.527, 9.869, 24.674], [7.808, 5.902, 15.92], [9.786, 7.472, 22.649], [2.781, 3.477, 24.25], [6.28, 3.48, 24.245], [8.028, 2.184, 24.621], [2.603, 7.727, 20.335], [9.779, 3.478, 24.247], [9.782, 10.198, 22.853], [6.26, 3.28, 15.781], [5.68, 1.543, 16.74], [6.383, 5.11, 20.295], [4.532, 2.182, 24.625], [3.048, 5.275, 15.692], [6.03, 8.19, 20.786], [1.031, 0.812, 23.147], [9.705, 2.564, 20.59], [9.101, 6.776, 18.601], [1.03, 7.423, 24.607], [9.567, 7.656, 20.457], [1.031, 4.621, 24.665], [4.163, 10.494, 19.201], [6.613, 8.428, 14.371], [1.103, 4.357, 17.278], [6.281, 4.945, 22.844], [8.033, 7.429, 24.603], [6.276, 2.224, 22.665], [2.782, 4.942, 22.851], [3.139, 2.726, 20.582], [8.031, 6.062, 23.13], [7.977, 8.788, 20.679], [4.532, 4.626, 24.666], [8.01, 6.174, 21.078], [2.78, 8.72, 24.24], [0.695, 1.004, 21.058], [5.462, 8.772, 15.978], [1.026, 2.178, 24.622], [0.882, 8.733, 20.667], [8.173, 1.063, 20.951], [1.196, 3.548, 20.717], [6.283, 7.475, 22.651], [4.806, 10.194, 17.277], [4.482, 1.097, 21.06], [1.013, 6.21, 20.738], [7.623, 0.931, 17.77], [5.048, 3.604, 20.702], [4.534, 7.428, 24.603], [2.593, 1.301, 19.243], [2.373, 3.282, 15.782], [2.78, 10.196, 22.856], [6.319, 7.034, 19.24], [2.578, 9.229, 18.897], [4.531, 6.061, 23.13], [0.921, 10.427, 19.377], [0.582, 9.298, 15.796], [7.263, 8.617, 17.366], [0.739, 10.18, 17.299], [6.413, 5.197, 13.661], [9.278, 9.636, 15.159], [3.6, 8.292, 15.429], [7.773, 9.844, 14.015], [3.441, 0.589, 13.103], [3.006, 4.148, 19.143], [7.469, 4.241, 14.902], [7.714, 0.805, 12.769], [7.837, 9.881, 18.685], [1.329, 4.9, 19.248], [7.502, 6.483, 17.711], [9.968, 4.131, 19.077], [1.214, 7.588, 16.157], [1.898, 2.446, 14.039], [10.136, 2.998, 17.385], [5.018, 7.015, 16.985], [0.853, 2.076, 16.41], [8.942, 3.451, 16.051], [1.721, 10.311, 14.764], [5.334, 1.844, 18.71], [3.114, 6.863, 16.579], [6.468, 0.239, 15.297], [9.624, 9.368, 19.016], [6.943, 4.84, 18.35], [4.711, 6.358, 21.036]]}, "structure_after_r2SCAN": {"cell_angstrom": [10.5, 10.5, 30.0], "elements": "O O Si O Si O Si O O O O Si O Si O O Si O O O O O O Si O O O O Si O O O Si Si Si O O Si O O Si O Si O O Si Si O O Si O Si Si O Si Si O O O O O O O O O O O Si O O Si Si Hf O O Hf O Hf Hf O O O O O O Hf O Hf O O O O O Hf Hf O Hf Hf O O Hf Hf O O Hf Hf Hf O O Hf O Hf O O O O O O Hf Hf O O O Hf O Hf O O O O O O O O O O O O Hf O O O Hf Hf Nb O O O O O Ta O O Nb O Nb Ta Nb O O O Nb O O O O O Nb O O O O", "tags": "1110001100010010101011111100111101111010010011000101000010111001101101012222221122122222112122221221112112112121112222121212112111211111211211211111111111111111111111111111", "positions_angstrom": [[7.234, 2.542, 10.569], [3.432, 5.59, 9.997], [0.503, 6.214, 10.952], [10.055, 2.446, 9.122], [4.059, 4.326, 6.172], [10.076, 6.903, 7.963], [3.248, 6.343, 11.423], [8.514, 8.86, 12.452], [9.13, 8.247, 6.085], [6.52, 6.773, 7.926], [8.006, 0.011, 6.017], [4.431, 8.894, 10.62], [5.602, 4.932, 6.106], [1.937, 6.441, 5.864], [1.091, 7.348, 9.922], [5.473, 0.71, 6.754], [6.056, 5.629, 12.192], [7.048, 4.171, 8.158], [7.02, 6.895, 12.106], [9.766, 10.467, 7.87], [9.364, 0.473, 10.414], [5.532, 7.941, 9.974], [3.67, 9.653, 9.42], [2.923, 0.586, 9.479], [4.878, 3.372, 9.486], [9.685, 6.712, 11.704], [3.003, 5.303, 5.326], [2.064, 6.485, 7.489], [1.837, 0.763, 13.591], [7.938, 3.108, 13.161], [2.115, 3.37, 9.488], [4.462, 5.85, 12.336], [3.913, 1.186, 6.598], [8.332, 7.584, 11.512], [6.455, 3.726, 9.685], [5.126, 9.995, 11.604], [1.756, 5.973, 11.97], [9.46, 9.825, 6.38], [6.447, 4.92, 10.78], [7.665, 1.368, 8.211], [1.809, 9.397, 6.121], [8.111, 7.861, 9.917], [6.841, 5.403, 7.103], [6.835, 9.361, 8.13], [0.758, 0.218, 12.479], [0.581, 3.327, 10.013], [6.793, 7.977, 8.985], [0.389, 10.054, 5.596], [3.007, 0.001, 5.889], [4.426, 0.928, 11.992], [3.948, 2.685, 5.88], [3.492, 4.184, 9.204], [1.074, 7.456, 8.324], [0.328, 6.162, 5.559], [9.141, 1.09, 8.886], [9.542, 6.713, 6.437], [3.696, 2.015, 16.206], [3.537, 4.511, 7.652], [3.61, 1.413, 10.692], [5.481, 2.068, 12.423], [0.094, 4.847, 10.188], [3.166, 1.264, 8.044], [1.465, 8.93, 7.684], [9.801, 1.273, 18.743], [3.376, 7.956, 11.386], [2.218, 7.992, 5.359], [0.52, 2.451, 11.372], [7.11, 2.111, 12.181], [8.254, 5.712, 6.324], [1.378, 0.407, 9.89], [6.946, 0.243, 7.26], [0.33, 0.85, 11.06], [9.495, 8.371, 24.153], [2.491, 1.874, 22.584], [7.74, 4.278, 24.58], [7.743, 0.464, 23.065], [9.489, 1.876, 22.581], [4.242, 0.464, 23.068], [6.084, 1.637, 20.41], [3.923, 8.654, 20.62], [2.491, 7.122, 22.568], [0.743, 9.516, 24.585], [5.919, 9.754, 19.631], [7.746, 9.52, 24.586], [9.493, 4.594, 22.765], [5.993, 8.373, 24.157], [5.991, 9.848, 22.776], [0.744, 5.709, 23.048], [2.206, 6.247, 18.491], [7.436, 3.164, 20.416], [4.239, 9.519, 24.59], [7.631, 5.582, 15.889], [9.498, 7.122, 22.565], [2.493, 3.127, 24.166], [5.992, 3.13, 24.161], [7.74, 1.834, 24.537], [2.366, 7.385, 20.27], [9.491, 3.128, 24.163], [9.494, 9.848, 22.769], [6.146, 2.928, 15.639], [5.466, 1.274, 16.684], [6.092, 4.794, 20.21], [4.244, 1.832, 24.541], [2.891, 5.039, 15.683], [5.764, 7.892, 20.724], [0.743, 0.463, 23.063], [9.439, 2.234, 20.513], [8.775, 6.453, 18.543], [0.742, 7.073, 24.524], [9.298, 7.327, 20.379], [0.743, 4.272, 24.581], [3.902, 10.153, 19.092], [6.512, 8.213, 14.27], [0.791, 4.145, 17.194], [5.993, 4.595, 22.76], [7.745, 7.08, 24.519], [5.988, 1.875, 22.581], [2.494, 4.592, 22.767], [2.86, 2.374, 20.492], [7.743, 5.713, 23.046], [7.723, 8.483, 20.614], [4.244, 4.276, 24.582], [7.725, 5.851, 21.0], [2.492, 8.37, 24.156], [0.424, 0.67, 20.982], [5.326, 8.535, 15.866], [0.738, 1.829, 24.538], [0.638, 8.394, 20.602], [7.892, 0.721, 20.839], [0.938, 3.229, 20.648], [5.995, 7.125, 22.567], [4.565, 9.916, 17.162], [4.211, 0.762, 20.974], [0.747, 5.875, 20.654], [7.372, 0.67, 17.769], [4.751, 3.286, 20.62], [4.246, 7.079, 24.519], [2.326, 0.931, 19.178], [2.186, 3.071, 15.815], [2.492, 9.847, 22.772], [6.033, 6.728, 19.198], [2.333, 8.864, 18.785], [4.243, 5.711, 23.046], [0.67, 10.068, 19.314], [0.452, 9.069, 15.698], [7.043, 8.35, 17.329], [0.49, 9.897, 17.23], [6.307, 4.944, 13.622], [9.147, 9.42, 15.083], [3.487, 8.0, 15.32], [7.637, 9.671, 13.958], [3.383, 0.586, 13.158], [2.708, 3.721, 18.974], [7.366, 3.944, 14.833], [7.572, 0.672, 12.747], [7.611, 9.609, 18.666], [1.083, 4.572, 19.164], [7.181, 6.196, 17.631], [9.716, 3.789, 19.007], [1.102, 7.371, 16.087], [1.676, 2.293, 14.076], [9.929, 2.667, 17.335], [4.898, 6.762, 16.906], [0.775, 1.783, 16.514], [8.808, 3.067, 15.928], [1.632, 10.133, 14.741], [5.04, 1.523, 18.643], [2.97, 6.628, 16.536], [6.295, -0.016, 15.255], [9.388, 9.01, 18.947], [6.607, 4.54, 18.257], [4.402, 6.036, 20.955]]}, "run_times": ["melt and quench of 2 cells with the learned potential PET-MAD, 64 runs (172 atoms): 2,526 to 6,703 s each on 4 vCPUs (AMD EPYC, Intel Xeon).", "r²SCAN relaxation, 128 runs (172 atoms): 105 to 1,336 s each on 16 vCPUs (AMD EPYC, Intel Xeon).", "HSE06 single point, 4 runs (172 atoms): 536 to 884 s each on 16 vCPUs (AMD EPYC)."]}